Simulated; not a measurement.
{"formula": "RuIr5B4", "space_group": "C2/m", "property": "Mössbauer parameters", "of": {"nucleus": "99Ru"}, "method": {"name": "r²SCAN", "program": "dft", "known_error": "In our tests its isomer shifts missed 11 measured ones by 0.06 mm/s on average, of a range of 1.9."}, "notes": ["The parameters are for atoms at rest. Velocities are for the γ ray of 89.4 keV. The coupling is eQVzz, for the excited level's tabulated quadrupole moment Q of +231 mb (Stone, IAEA, INDC(NDS)-0833, 2021).", "The isomer shift is against Ru metal, from the density at the nucleus by a straight line that is fitted to the measured shifts of 11 sites. Four of those are complex ions, which we calculated in salts of our own choice. We haven't compared this nucleus's calculated couplings with measured ones.", "Spin–orbit coupling is left out, which can move the gradients at and beside Ir. In our tests it moved some heavy elements' by next to nothing, and Bi's in Bi₂Se₃ by over half."], "values": {"sites": {"Ru": {"isomer_shift_mm_per_s": -0.35, "quadrupole_coupling_mm_per_s": 0.25, "Vzz_1e21_V_per_m2": 3.17, "asymmetry": 0.48, "Vzz_axis": "at 71° to its shortest bond (to B)"}}}, "structure": {"cell": {"a": 15.477, "b": 2.806, "c": 5.741, "beta": 111.49}, "sites": [["Ru", "2a", 0, 0, 0], ["Ir", "2c", 0, 0, 0.5], ["Ir", "4i", 0.3291, 0, 0.3274], ["Ir", "4i", 0.3296, 0, 0.8331], ["B", "4i", 0.123, 0, 0.3713], ["B", "4i", 0.4342, 0, 0.1827]], "relaxed_in": "r²SCAN", "starting_structure": "a calculated one from the Alexandria database"}, "ground_state": {"method": "r²SCAN", "program": "dft", "energy_above_hull_meV_per_atom": 0, "magnetic_order": "none"}, "notes_on_the_results": {"notes": ["By Löwdin's projections, Ru's d orbitals hold 7.20 electrons, and dxy + dx²−y² − (dxz + dyz)/2 − dz² is +0.02, with z along the axis of Vzz. These counts move charge from anions to cations, so they compare only between sites with like neighbours, and to about 0.03 electron. A positive imbalance makes Vzz more positive, but uneven p orbitals, which aren't counted, often outweigh it."]}, "run_times": {"this_property": ["r²SCAN single point with electric field gradients, 2 runs (10 atoms): 20 s (3,200 k-points) and 21 s (1,728 k-points) on 16 vCPUs (AMD EPYC).", "r²SCAN single point (10 atoms, 784 k-points): 14 s on 16 vCPUs (AMD EPYC).", "Together these used 15 vCPU-minutes."]}}